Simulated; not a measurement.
{"formula": "Ag2BAsS4", "space_group": "Pmn2_1", "property": "electric field gradients and quadrupole couplings", "method": {"name": "r²SCAN", "program": "dft", "known_error": "In our tests on 74 crystals, 83 quadrupole couplings of various elements lay typically 10% from the measured ones, and within 25% four times in five, though small ones can be far off."}, "notes": ["The gradients are for atoms at rest. Vzz is the tensor's principal value of largest size. A coupling is the size of eQVzz/h, for the isotope's tabulated quadrupole moment Q (Stone, IAEA, INDC(NDS)-0833, 2021). A site's number counts its element's sites in the structure's order.", "The remaining notes are on the crystal's structure and ground state.", "r²SCAN puts Cu's and Ag's filled d levels too high, so such a compound's gap is typically 0.6 to 1.1 eV too narrow, and can close."], "caution": "Some of these results are doubtful; see the notes after them.", "structure": {"cell": {"a": 8.198, "b": 6.496, "c": 5.89}, "sites": [["Ag", "4b", 0.2508, 0.1722, 0], ["B", "2a", 0, 0.6462, 0.0106], ["As", "2a", 0, 0.3116, 0.5242], ["S", "2a", 0, 0.3684, 0.1333], ["S", "2a", 0, 0.6351, 0.6691], ["S", "4b", 0.194, 0.7908, 0.0847]], "relaxed_in": "r²SCAN", "starting_structure": "a calculated one from the Alexandria database"}, "values": {"sites": {"Ag": {"Vzz_1e21_V_per_m2": 6.53, "asymmetry": 0.27}, "B": {"Vzz_1e21_V_per_m2": 0.68, "asymmetry": 0.62, "isotope": "11B", "quadrupole_coupling_size_MHz": 0.671, "highest_NQR_line_MHz": 0.356}, "As": {"Vzz_1e21_V_per_m2": -13.9, "asymmetry": 0.19, "Vzz_axis": "at 37° to its shortest bond (to S)", "isotope": "75As", "quadrupole_coupling_size_MHz": 105, "highest_NQR_line_MHz": 52.8}, "S1": {"Vzz_1e21_V_per_m2": 14.2, "asymmetry": 0.84, "isotope": "33S", "quadrupole_coupling_size_MHz": 23.9, "highest_NQR_line_MHz": 13.3}, "S2": {"Vzz_1e21_V_per_m2": -14.3, "asymmetry": 0.97, "isotope": "33S", "quadrupole_coupling_size_MHz": 24.1, "highest_NQR_line_MHz": 13.8}, "S3": {"Vzz_1e21_V_per_m2": 9.2, "asymmetry": 0.58, "isotope": "33S", "quadrupole_coupling_size_MHz": 15.4, "highest_NQR_line_MHz": 8.13}}}, "ground_state": {"method": "r²SCAN", "program": "dft", "energy_above_hull_meV_per_atom": 91, "magnetic_order": "none"}, "notes_on_the_results": {"notes": ["By Löwdin's projections, As's p orbital along the axis of Vzz holds 1.01 electrons, and the two across it 0.84 each on average. These counts move charge from anions to cations, so they compare only between sites with like neighbours, and to about 0.03 electron. In our tests an imbalance of under 0.2 electron followed the gradient poorly.", "Where the asymmetry is near 1, Vzz's sign and axis say little."]}, "run_times": {"this_property": ["r²SCAN single point with electric field gradients (16 atoms, 144 k-points): 24 s on 4 vCPUs (AMD EPYC).", "r²SCAN single point (16 atoms, 144 k-points): 44 s on 4 vCPUs (AMD EPYC).", "Together these used 4.5 vCPU-minutes."]}}